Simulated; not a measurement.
{"formula": "CuV4Se8", "space_group": "F-43m", "property": "band gap", "method": {"name": "HSE06, without phonons or spin–orbit coupling", "program": "dft", "known_error": "In our tests HSE06 left no gap in two magnets that are measured to have one of about 1 eV or more."}, "notes": ["The calculation keeps the crystal's symmetry, so it could miss a gap that needs orbitals or charges to order, or atoms to pair.", "The remaining notes are on the crystal's structure and ground state.", "Without a U, r²SCAN can turn an insulating sulfide or selenide with moments into a metal, as r²SCAN did GaV₄S₈ in our tests, though most such metals had no gap in HSE06 either.", "r²SCAN can give a metal moments that are too large, or that the real one lacks, and can choose the wrong order."], "structure": {"cell": {"a": 10.181}, "sites": [["Cu", "4a", 0, 0, 0], ["V", "16e", 0.3892, 0.3892, 0.3892], ["Se", "16e", 0.1342, 0.1342, 0.1342], ["Se", "16e", 0.6285, 0.6285, 0.6285]], "relaxed_in": "r²SCAN", "starting_structure": "a calculated one from the Alexandria database"}, "values": {"band_gap_eV": 0.0}, "ground_state": {"method": "r²SCAN", "program": "dft", "energy_above_hull_meV_per_atom": 9, "band_gap_eV": 0.0, "magnetic_order": "ferromagnetic"}, "notes_on_the_results": {"notes": ["It isn't counted as a half-metal in HSE06: the majority spin has a gap of 1.01 eV, but the Fermi level lies at or beyond its lower edge."]}, "run_times": {"this_property": ["HSE06 single point with band energies (13 atoms, 4×4×4 k-mesh, bands at 5 k-points, spin-polarised): 2.0 min on 16 vCPUs (AMD EPYC).", "HSE06 single point with band energies (13 atoms, 4×4×4 k-mesh, bands at 5 k-points, spin-polarised): 2.0 min on 32 vCPUs (AMD EPYC).", "PBEsol+U single point (13 atoms, 2×2×2 k-mesh, spin-polarised): 7 s on 4 vCPUs (AMD EPYC).", "PBEsol+U search for the lowest filling of the orbitals (13 atoms, 2×2×2 k-mesh, spin-polarised, light settings): 5.0 min on 4 vCPUs (AMD EPYC).", "PBEsol+U single point, 5 runs (13 atoms, 2×2×2 k-mesh, spin-polarised): 6 to 14 s each on 4 vCPUs (AMD EPYC), summing to 51 s.", "Together these used 2.0 vCPU-hours."]}}